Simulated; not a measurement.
{"formula": "Hf2Ti4Sn3C3", "space_group": "C2/c", "property": "electric field gradients and quadrupole couplings", "method": {"name": "r²SCAN", "program": "dft", "known_error": "In our tests on 74 crystals, 83 quadrupole couplings of various elements lay typically 10% from the measured ones, and within 25% four times in five, though small ones can be far off."}, "notes": ["The gradients are for atoms at rest. Vzz is the tensor's principal value of largest size. A coupling is the size of eQVzz/h, for the isotope's tabulated quadrupole moment Q (Stone, IAEA, INDC(NDS)-0833, 2021). A site's number counts its element's sites in the structure's order.", "Spin–orbit coupling is left out, which can move the gradients at and beside Hf and Sn. In our tests it moved some heavy elements' by next to nothing, and Bi's in Bi₂Se₃ by over half."], "caution": "Some of these results are doubtful; see the notes after them.", "values": {"sites": {"Hf": {"Vzz_1e21_V_per_m2": 8.31, "asymmetry": 0.16, "isotope": "177Hf", "quadrupole_coupling_size_MHz": 678, "highest_NQR_line_MHz": 145}, "Ti1": {"Vzz_1e21_V_per_m2": 2.46, "asymmetry": 0.16, "Vzz_axis": "at 63° to its shortest bond (to C)", "isotope": "49Ti", "quadrupole_coupling_size_MHz": 14.7, "highest_NQR_line_MHz": 3.13}, "Ti2": {"Vzz_1e21_V_per_m2": 2.46, "asymmetry": 0.15, "Vzz_axis": "at 63° to its shortest bond (to C)", "isotope": "49Ti", "quadrupole_coupling_size_MHz": 14.7, "highest_NQR_line_MHz": 3.14}, "Sn1": {"Vzz_1e21_V_per_m2": -28.6, "asymmetry": 0.05}, "Sn2": {"Vzz_1e21_V_per_m2": -28.4, "asymmetry": 0.05}, "C1": {"Vzz_1e21_V_per_m2": -0.24, "asymmetry": 0.77}, "C2": {"Vzz_1e21_V_per_m2": 0.19, "asymmetry": 0.23}}}, "structure": {"cell": {"a": 9.686, "b": 5.588, "c": 14.318, "beta": 103.08}, "sites": [["Hf", "8f", 0.0537, 0.0832, 0.9125], ["Ti", "8f", 0.1101, 0.4165, 0.0795], ["Ti", "8f", 0.2234, 0.4168, 0.4205], ["Sn", "4e", 0, 0.5629, 0.25], ["Sn", "8f", 0.1769, 0.0932, 0.2503], ["C", "4c", 0.25, 0.25, 0], ["C", "8f", 0.0849, 0.2546, 0.5]], "relaxed_in": "r²SCAN", "starting_structure": "a calculated one from the Open Quantum Materials Database"}, "ground_state": {"method": "r²SCAN", "program": "dft", "energy_above_hull_meV_per_atom": 13, "magnetic_order": "none"}, "notes_on_the_results": {"notes": ["At Hf, Sn1, Sn2, C1 and C2, a coarser mesh of k-points may change the gradient by up to a quarter, or by 0.04 × 10²¹ V/m² where it is small."]}, "run_times": {"this_property": ["r²SCAN single point with electric field gradients, 2 runs (24 atoms): 55 s (243 k-points) and 98 s (576 k-points) on 16 vCPUs (Intel Xeon)."]}}